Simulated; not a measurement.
{"formula": "Tl2AgMnBr6", "space_group": "R-3", "property": "band gap", "method": {"name": "HSE06, without phonons or spin–orbit coupling", "program": "dft", "known_error": "In our tests HSE06 and r²SCAN disagreed on which magnets are half-metals, as on Co₂MnSi and Co₂FeSi, and we have no test of one spin's gap against measurement."}, "notes": ["HSE06 exaggerates a metal's splitting of the spins, and can make a half-metal of one that really has no such gap, or no moments.", "The calculation keeps the crystal's symmetry, so it could miss a gap that needs orbitals or charges to order, or atoms to pair.", "The remaining notes are on the crystal's structure and ground state.", "r²SCAN+U+rVV10 can choose the wrong magnetic order, or give one to a crystal that really has none."], "caution": "The crystal's structure or ground state is in some doubt; see the notes after the results.", "values": {"band_gap_eV": 0.0, "gap_of_one_spin_eV": 4.18, "sizes_of_the_largest_moments_within_atomic_spheres_μB": {"Mn": 4.28, "Ag": 0.15}}, "structure": {"cell": {"a": 7.514, "c": 17.743}, "sites": [["Tl", "6c", 0, 0, 0.2501], ["Ag", "3a", 0, 0, 0], ["Mn", "3b", 0, 0, 0.5], ["Br", "18f", 0.0111, 0.4486, 0.2494]], "relaxed_in": "r²SCAN+U+rVV10 (U = 1.7 eV on Mn)", "starting_structure": "a calculated one from the Open Quantum Materials Database"}, "ground_state": {"method": "r²SCAN+U+rVV10", "program": "dft", "energy_above_hull_meV_per_atom": 34, "band_gap_eV": 0.0, "band_gap_with_spin_orbit_eV": 0.0, "magnetic_order": "ferromagnetic"}, "notes_on_the_results": {"notes": ["It is a half-metal in HSE06: the minority spin has a gap of 4.18 eV, with the Fermi level about 0.7 eV above the gap's lower edge.", "In r²SCAN+U+rVV10 it is a half-metal too.", "The remaining notes are on the crystal's structure and ground state.", "The Mn ions lie on a symmetry axis and, by a rough count from the net moment, may have their d level partly filled. Uniform strains that split it led to no clearly lower state, but no run started from a Jahn–Teller distortion that alternates from ion to ion. So r²SCAN+U+rVV10 could have missed a gap that needs such a distortion, or an order of the orbitals or charges.", "The crystal comes out as a metal with its U, which suits insulators: a U favours moments, and an order of charges or orbitals that would open a gap can be missed."]}, "run_times": {"this_property": ["HSE06 single point with band energies (10 atoms, 4×4×4 k-mesh, bands at 5 k-points, spin-polarised): 98 s on 16 vCPUs (Intel Xeon).", "HSE06 single point with band energies (10 atoms, 4×4×4 k-mesh, bands at 5 k-points, spin-polarised): 36 s on 32 vCPUs (Intel Xeon).", "PBEsol+U single point, 2 runs (10 atoms, 2×2×2 k-mesh, spin-polarised): 7 s each on 4 vCPUs (Intel Xeon).", "PBEsol+U search for the lowest filling of the orbitals (10 atoms, 2×2×2 k-mesh, spin-polarised, light settings): 7 s on 4 vCPUs (Intel Xeon).", "Together these used 47 vCPU-minutes."]}}